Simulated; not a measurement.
{"formula": "BaSrIr2N2", "space_group": "P-4m2", "property": "electric field gradients and quadrupole couplings", "method": {"name": "r²SCAN", "program": "dft", "known_error": "These runs use's own PAW data, which differ from the ground state's."}, "notes": ["The gradients are for atoms at rest. Vzz is the tensor's principal value of largest size. A coupling is the size of eQVzz/h, for the isotope's tabulated quadrupole moment Q (Stone, IAEA, INDC(NDS)-0833, 2021).", "Spin–orbit coupling is left out, which can move the gradients at and beside Ir. In our tests it moved some heavy elements' by next to nothing, and Bi's in Bi₂Se₃ by over half."], "caution": "Some of these results are doubtful; see the notes after them.", "structure": {"cell": {"a": 3.765, "c": 8.302}, "sites": [["Ba", "1a", 0, 0, 0], ["Sr", "1d", 0, 0, 0.5], ["Ir", "2f", 0.5, 0.5, 0.2654], ["N", "2g", 0, 0.5, 0.2654]], "relaxed_in": "r²SCAN", "starting_structure": "a calculated one from the Open Quantum Materials Database"}, "values": {"sites": {"Ba": {"Vzz_1e21_V_per_m2": -15.6, "asymmetry": 0.0, "isotope": "137Ba", "quadrupole_coupling_size_MHz": 89.0, "highest_NQR_line_MHz": 44.5}, "Sr": {"Vzz_1e21_V_per_m2": -4.22, "asymmetry": 0.0, "isotope": "87Sr", "quadrupole_coupling_size_MHz": 31.1, "highest_NQR_line_MHz": 5.19}, "Ir": {"Vzz_1e21_V_per_m2": -55.4, "asymmetry": 0.08, "Vzz_axis": "at right angles to c (towards a neighbouring N)", "isotope": "191Ir", "quadrupole_coupling_size_MHz": 1093, "highest_NQR_line_MHz": 547}, "N": {"Vzz_1e21_V_per_m2": -4.7, "asymmetry": 0.03, "isotope": "14N", "quadrupole_coupling_size_MHz": 2.32, "highest_NQR_line_MHz": 1.76}}}, "ground_state": {"method": "r²SCAN", "program": "dft", "energy_above_hull_meV_per_atom": 20, "magnetic_order": "none"}, "notes_on_the_results": {"notes": ["Among the atoms of Ir, Vzz lies along 2 different directions.", "By Löwdin's projections in the DFT code, Ir's d orbitals hold 7.75 electrons, and dxy + dx²−y² − (dxz + dyz)/2 − dz² is +1.02, with z along the axis of Vzz. These counts move charge from anions to cations, so they compare only between sites with like neighbours, and to about 0.03 electron. A positive imbalance makes Vzz more positive, but uneven p orbitals, which aren't counted, often outweigh it.", "The gradient at Ir is less sure than the known error says.", "At Ba, Sr and N, a coarser mesh of k-points may change the gradient by up to a quarter, or by 0.04 × 10²¹ V/m² where it is small."]}, "run_times": {"this_property": ["r²SCAN single point with electric field gradients (6 atoms, 3,388 k-points): 47 s on 4 vCPUs (Intel Xeon).", "r²SCAN single point with electric field gradients on a coarser k-mesh as a check (6 atoms, 1,568 k-points): 44 s on 4 vCPUs (Intel Xeon).", "r²SCAN single point (6 atoms, 726 k-points): 13 s on 4 vCPUs (AMD EPYC).", "Together these used 6.9 vCPU-minutes."]}}